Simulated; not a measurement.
{"formula": "Na5PaS5", "space_group": "C2/m", "property": "lattice thermal conductivity", "of": {"temperature_K": 600}, "method": {"name": "the phonons' Boltzmann equation with three-phonon, four-phonon and isotope scattering, and wave-like tunnelling between branches, on forces from r²SCAN", "program": "The DFT code, phono3py 4.13 and FourPhonon 1.3, with our own scripts for the force constants", "known_error": "In our test of r²SCAN near 300 K on 7 crystals with such strongly damped phonons, it was typically a factor of 1.4 from the measured value, and mostly too low."}, "notes": ["The crystal is taken as perfectly ordered, and any mixing of its elements on one kind of site, as in a solid solution, would usually lower the conductivity, and greatly if their masses differ widely.", "The conductivity is a mean over directions, for the perfect lattice as it is at 0 K, whether or not that survives to this temperature.", "The force constants were fitted to the forces in 128 randomly displaced supercells, with Born charges found by perturbation theory with r²SCAN.", "The strongest bonds set the cubic forces' share, which says little of a loosely held atom.", "The carriers' medians are weighted by the heat that each mode carries, and that of the free path needn't be the product of the other two. These medians follow whichever modes still carry the heat, so more scattering can raise them.", "Branches are counted from the lowest at each wavevector.", "The phonons' mesh has 770 wavevectors, and a listed mode's share of the heat is that of all its equivalent wavevectors together. The modes nearest Γ also stand for the longer waves that the mesh misses, so their shares, and those of the lowest frequencies, depend on the mesh. The four-phonon rates are sampled at random, so the lifetime and share of a mode that is scattered mostly that way can be far off.", "Tunnelling between branches is in the conductivity, and is left out of the shares of the heat and of the medians.", "An element's sites are numbered in the order in which the structure lists them.", "Pa is taken as one isotope, and the defects that radioactive decay leaves in a real crystal, which lower its conductivity, are left out.", "Wavevectors q are in the reciprocal axes of the conventional cell.", "The vibrations are calculated without spin–orbit coupling, which can shift them with such heavy atoms.", "The remaining notes are on the crystal's structure and ground state.", "Few compounds of Pa have been made, so a missing competing phase is likelier than usual.", "The gap in r²SCAN is typically 20 to 30% too narrow, by our tests.", "With spin–orbit coupling a gap in r²SCAN is usually too narrow, so it needn't be nearer the real one than the gap without."], "caution": "Some of these results are doubtful; see the notes after them.", "structure": {"cell": {"a": 13.175, "b": 5.488, "c": 7.899, "beta": 108.44}, "sites": [["Na", "2a", 0, 0, 0], ["Na", "4i", 0.3051, 0, 0.1728], ["Na", "4i", 0.3171, 0, 0.6406], ["Pa", "2c", 0, 0, 0.5], ["S", "2d", 0, 0.5, 0.5], ["S", "4i", 0.1429, 0, 0.3317], ["S", "4i", 0.1531, 0, 0.812]], "relaxed_in": "r²SCAN", "starting_structure": "a calculated one from the Open Quantum Materials Database"}, "values": {"conductivity_W_per_m_K": 1.6, "conductivity_by_axis_W_per_m_K": {"a": 1.5, "b": 2.1, "c": 1.2}, "principal_conductivities_W_per_m_K": [1.1, 1.5, 2.1], "isotopically_pure_conductivity_W_per_m_K": 1.6, "conductivity_in_100_nm_grains_W_per_m_K": 1.2, "conductivity_by_axis_within_one_100_nm_grain_W_per_m_K": {"a": 1.0, "b": 1.8, "c": 0.98}, "frequency_below_which_heat_is_carried_in_100_nm_grains_cm-1": {"50%": 53, "90%": 166}, "percent_of_heat_by_the_lowest_three_branches_in_100_nm_grains": 71, "lattice_thermal_diffusivity_mm2_per_s": 0.95, "isochoric_heat_capacity_MJ_per_m3_K": 1.65, "heat_carriers": {"median_free_path_nm": 12, "median_speed_km_per_s": 2.2, "median_lifetime_ps": 5.2, "percent_of_heat_capacity_that_carries_half_the_heat": 0.9}, "frequency_below_which_heat_is_carried_cm-1": {"50%": 41, "90%": 137}, "percent_of_heat_by_frequency_cm-1": {"0 to 25": 28, "25 to 50": 32, "50 to 75": 18, "75 to 100": 6, "100 to 125": 6, "125 to 150": 2, "150 to 175": 2, "175 to 200": 1, "200 to 225": 2, "over 225": 3}, "percent_of_heat_by_branch": {"1": 39, "2": 23, "3": 17, "4": 2, "5": 2, "6": 3, "7 to 33": 15}, "modes_that_carry_the_most_heat": [{"branch": 1, "at": "q = (1/5, 0, 0)", "equivalent_wavevectors": 2, "frequency_cm-1": 14, "speed_km_per_s": 2.6, "lifetime_ps": 180, "percent_of_heat": 6.3}, {"branch": 2, "at": "q = (0, 1/11, 0)", "equivalent_wavevectors": 2, "frequency_cm-1": 14, "speed_km_per_s": 2.5, "lifetime_ps": 140, "percent_of_heat": 5.2}, {"branch": 1, "at": "q = (1/5, 0, −1/7)", "equivalent_wavevectors": 2, "frequency_cm-1": 14, "speed_km_per_s": 2.1, "lifetime_ps": 110, "percent_of_heat": 3.2}, {"branch": 1, "at": "q = (0, 0, 1/7)", "equivalent_wavevectors": 2, "frequency_cm-1": 12, "speed_km_per_s": 1.8, "lifetime_ps": 120, "percent_of_heat": 2.5}, {"branch": 3, "at": "q = (1/5, 1/11, 0)", "equivalent_wavevectors": 4, "frequency_cm-1": 37, "speed_km_per_s": 4.8, "lifetime_ps": 8.6, "percent_of_heat": 1.9}, {"branch": 1, "at": "q = (0, 1/11, 0)", "equivalent_wavevectors": 2, "frequency_cm-1": 10, "speed_km_per_s": 1.8, "lifetime_ps": 89, "percent_of_heat": 1.7}, {"branch": 1, "at": "q = (1/5, 0, 1/7)", "equivalent_wavevectors": 2, "frequency_cm-1": 21, "speed_km_per_s": 2.2, "lifetime_ps": 61, "percent_of_heat": 1.3}, {"branch": 3, "at": "q = (1/5, 1/11, −1/7)", "equivalent_wavevectors": 4, "frequency_cm-1": 37, "speed_km_per_s": 4.3, "lifetime_ps": 6.9, "percent_of_heat": 1.3}], "heat_capacity_weighted_anharmonic_linewidth_percent_of_frequency": 7.3, "that_linewidth_without_four_phonon_scattering_percent": 3.8, "cubic_forces_at_classical_thermal_displacements_percent_of_harmonic": 30, "four_phonon_percent_of_heat_carrying_phonons_scattering": 18, "tunnelling_percent_of_conductivity": 19}, "ground_state": {"method": "r²SCAN", "program": "dft", "energy_above_hull_meV_per_atom": 11, "magnetic_order": "none"}, "notes_on_the_results": {"notes": ["The direction of the lowest principal value lies 6° from the normal to a and b.", "The conductivity would be 26% higher without four-phonon scattering, and 1% lower in the relaxation-time approximation.", "Our own correction for the longest sound waves, which phono3py's mesh samples poorly, gives 11% of the conductivity.", "The grains' walls are taken to scatter every phonon. The conductivity in grains includes 0.30 W/(m K) of tunnelling, which was calculated again with the walls' scattering added to the modes' widths. The values by axis within one grain include tunnelling.", "Tunnelling isn't calculated again for the mean values without four-phonon scattering and with one isotope of each element, but is held at 0.30 W/(m K).", "By the fitted force constants, the lowest optical mode at Γ is 82 cm⁻¹, moving the atoms mostly along b, with 69% of its kinetic energy on Na (65% on Na1) and 26% on Pa; and the lowest mode of the waves that double the cell, at q = (0, 0, 1/2), is 29 cm⁻¹, moving the atoms mostly along b, with 55% of its kinetic energy on Pa, 30% on S (17% on S2) and 15% on Na (11% on Na3). Under 40 cm⁻¹ the fit can be off by tens of cm⁻¹, and can hide a weak instability. A mode can be low because its atoms are heavy, so these shares needn't show which atom is held most loosely.", "At 600 K its phonons are strongly damped. Heat then also shifts their frequencies, which is left out, and can change the value by a third or more.", "A separate calculation of its harmonic spectrum, by frozen waves, found no imaginary mode at its own wavevectors."]}, "run_times": {"this_property": ["Drawing of randomly displaced supercells: 2 s on 4 vCPUs (AMD EPYC).", "r²SCAN single point, 110 runs: from 4 s (44 atoms, 6 k-points) to 22 s (55 atoms, 6 k-points) on 16 vCPUs, summing to 19 min.", "r²SCAN single point, 22 runs (33 atoms): from 8 s (6 k-points) to 11 s (2×2×2 k-mesh) on 4 vCPUs (AMD EPYC), summing to 3.7 min.", "r²SCAN DFPT permittivity and Born charges with their ground state (11 atoms, 50 k-points, 72-point k-mesh for the field's response in a reduced basis, 480-point k-mesh for the sum of the electric susceptibility): 72 s on 16 vCPUs (AMD EPYC).", "phono3py and FourPhonon, phonon Boltzmann transport with three-phonon scattering and randomly sampled four-phonon processes, after a fit of force constants to given forces (11 atoms, 770 three-phonon q-points): 5.4 min on 16 vCPUs (AMD EPYC).", "Together these used 7.2 vCPU-hours."]}}